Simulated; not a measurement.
{"formula": "ThIrBC", "space_group": "P4/nmm", "property": "optical response and colour of a metal", "method": {"name": "r²SCAN", "program": "dft", "known_error": "In our tests on 21 metals, its reflectance near 633 nm missed the measured one by 4 percentage points in the median, but by 19 to 28 in copper, TiN and AuAl₂, and in an earlier test by 38 in VN."}, "notes": ["The spectrum is that of independent particles, without local fields or spin–orbit coupling. The free electrons' damping isn't calculated, but taken as 0.1 eV. The transitions between bands are smeared by 0.1 eV, and their lifetimes, which would smooth peaks and dips, are left out.", "A reflectance is a flat surface's at normal incidence, and the colour is that of its mirror reflection in daylight. They and ε are means over polarisations. The film is free-standing and has that mean ε, and the sunlight is AM1.5G. The sphere is far smaller than the wavelength, and a value for a range is a mean over photon energy.", "The lowest plasmon is taken as the first energy at which ε₁ rises through zero with an ε₂ under 2, or under 5 if that zero is sharp. The strongest peak of energy loss can lie far higher. Over 8 eV ε₁ often grazes zero, so the plasmon can be many eV wide, and another zero could have counted. Its energy hasn't been tested against measurement."], "structure": {"origin_choice": 2, "cell": {"a": 3.869, "c": 7.696}, "sites": [["Th", "2c", 0.25, 0.25, 0.3283], ["Ir", "2a", 0.75, 0.25, 0], ["B", "2c", 0.25, 0.25, 0.8564], ["C", "2c", 0.25, 0.25, 0.65]], "relaxed_in": "r²SCAN", "starting_structure": "a calculated one from the Open Quantum Materials Database"}, "values": {"unscreened_plasma_energy_of_free_electrons_eV": 3.36, "least_unscreened_plasma_energy_over_polarisations_eV": 3.31, "polarisation_of_plasmon_and_onset": "none, as they are those of the mean ε", "lowest_plasmon_eV": 16.79, "interband_onset_eV": null, "reflectance_percent": {"450 nm": 45, "550 nm": 44, "633 nm": 46, "650 nm": 46}, "permittivity_at_633_nm": {"ε1": 6.7, "ε2": 18}, "interband_ε2": {"0.5 eV": 8.0, "0.75 eV": 20, "1 eV": 21, "1.25 eV": 21, "1.5 eV": 18, "2 eV": 17, "3 eV": 12, "5 eV": 7.1}, "colour_CIELAB": {"L*": 73, "a*": 0, "b*": 0, "C*": 0}, "sunlight_absorbed_by_an_opaque_piece_percent": 52, "daylight_through_a_10_nm_film_percent": 27, "width_of_hyperbolic_range_eV": 0.0, "absorption_of_a_small_sphere_in_water_um2_per_um3": {"400 to 700 nm": 12, "700 to 1350 nm": 5.4}, "mean_interband_ε2_from_800_to_2500_nm": 19}, "ground_state": {"method": "r²SCAN", "program": "dft", "energy_above_hull_meV_per_atom": 0, "magnetic_order": "none"}, "notes_on_the_results": {"notes": ["The free electrons' plasma energy is 3.36 eV (3.4 across c and 3.3 along c). The mean ε₁ first rises through zero at 0.59 eV, but with an ε₂ of 16 that is too damped to count as a plasmon. The lowest zero that is sharp, or has little loss, is the plasmon at 16.79 eV.", "Up to 8 eV, the mean ε₂ of the transitions between bands has local peaks of 21 at 0.9 eV and 14 at 4.2 eV. It is already over 1 at 0.3 eV, the lowest energy that is looked at, so no onset is given. A clear window, in which it stays under 1 just above the plasmon, is looked for only where the plasmon lies under 5 eV.", "At 633 nm, by axis, ε is 6.9 + 12i across c and 6.5 + 29i along c. Depending on the polarisation, it reflects 40% across c and 57% along c, a contrast of 16 points by the unrounded values.", "Between 0.5 and 5 eV, a small sphere of it in water absorbs with its most prominent peak at 4.96 eV, where its cross-section for each volume is 58 μm² per μm³ and ε is −0.85 + 6.9i for the polarisation that absorbs most. The sphere's plasmon needs ε₁ near −3.5 and a small ε₂.", "From 2.59 eV to 3.84 eV, ε₁ is negative for one polarisation and positive for another, and that is the widest of several such stretches. But to count as hyperbolic it has to be larger in size than ε₂ in both, and no such range is 0.05 eV wide. Within that stretch it comes nearest at 3.00 eV, where ε is 6.4 + 10i across c and −4.1 + 15i along c."]}, "run_times": {"this_property": ["r²SCAN single point with independent-particle optics (8 atoms, 512 k-points, 108 bands, k·p interpolation between the k-points): 53 s on 4 vCPUs (Intel Xeon)."]}}